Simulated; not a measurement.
{"formula": "VF3", "space_group": "C2/c", "property": "band gap", "method": {"name": "HSE06, without phonons or spin–orbit coupling", "program": "dft", "known_error": "In our tests on 44 magnetic insulators of 3d metals, HSE06 missed the measured gap, mostly an edge of absorption, by 0.7 eV on average, and was usually too wide."}, "notes": ["Whether the gap is direct is judged in the zone of the magnetic cell, which is twice as large as the crystal's primitive cell and folds its bands.", "Excitations within a partly filled d shell can absorb light far below this gap.", "The remaining notes are on the crystal's structure and ground state.", "The crystal's structure is within 0.1 Å of space group R-3c.", "r²SCAN+U can choose the wrong magnetic order, or give one to a crystal that really has none.", "With a U, an order of the d orbitals can distort a crystal far more than it really does."], "values": {"band_gap_eV": 3.2, "gap_type": "indirect, but nearly direct", "least_direct_gap_eV": 3.22, "sizes_of_the_largest_moments_within_atomic_spheres_μB": {"V": 1.54}}, "structure": {"cell": {"a": 8.773, "b": 5.111, "c": 5.329, "beta": 122.66}, "sites": [["V", "4c", 0.25, 0.25, 0], ["F", "4e", 0, 0.6372, 0.25], ["F", "8f", 0.194, 0.0651, 0.2531]], "relaxed_in": "r²SCAN+U (U = 1 eV on V)", "starting_structure": "a measured one from the Crystallography Open Database"}, "ground_state": {"method": "r²SCAN+U", "program": "dft", "energy_above_hull_meV_per_atom": 0, "band_gap_eV": 1.49, "magnetic_order": "antiferromagnetic"}, "notes_on_the_results": {"notes": ["The remaining notes are on the crystal's structure and ground state.", "The crystal's relaxation began in space group R-3c with 8 atoms in the primitive cell, and didn't keep that symmetry."]}, "run_times": {"this_property": ["HSE06 single point (16 atoms, 32 k-points, spin-polarised): 3.7 min on 16 vCPUs (AMD EPYC)."]}}